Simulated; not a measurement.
{"material": "amorphous SiO₂/largely crystalline HfO₂ with an oxide layer of 75% La and 25% Tl", "family": "dipole layers between amorphous silica and largely crystalline hafnia", "design": {"dopant": "Tl", "codopant": "La", "share": 75}, "added_cations_1e14_per_cm2": {"La": 5.44, "Tl": 1.81}, "method": "Learned potentials made this structure. NEP89 quenched the two films, and PET-MAD relaxed them, and then, with every mass set to 25 u, melted the middle of the stack at 5000 K, held it at 3200 K for 4.5 ps, cooled it to 1400 K in 9 ps and then to 100 K, and relaxed it. r²SCAN at 500 eV (PAW, Γ point, dipole correction) then relaxed it for up to 12 steps, towards 0.12 eV/Å. Atoms tagged 0 stayed where the potentials put them, and those tagged 2 moved as one body. The undoped stacks' and crystalline oxides' values were calculated beforehand in the DFT code, with the same PAW files. A threshold shift is the vacuum step of a blank, which is the same stack with a layer of HfO₂, less this stack's.", "check_against_measurements": "This method missed its check: for six elements, differences between mean shifts were 0.32 V off, where 0.25 was allowed and predicting no change gives 0.44. That supports a large change's direction, and not its size. The other quantities are unchecked. No measured shift was compared for Tl.", "limits": "There is no silicon channel, gate metal or fixed charge, and the layer was put at the interface by hand. The potentials have no explicit long-range electrostatics. PET-MAD's energies favour large dipoles more than r²SCAN's do, so it probably exaggerates differences between layers. The slab's free faces can set its gap. The melt's height is fixed by an assumed volume for each oxide, which the added thickness mostly repeats.", "note": "This is one small glass. Its step scatters from glass to glass by 0.6 to 1.2 V, depending on the layer, so only the mean of many is a prediction. A state's shares are as the DFT code divides it among the atoms, and another division would give other shares.", "zero_of_the_shifts": "The blank only adds HfO₂ to HfO₂, which should shift nothing, yet its vacuum step lies 0.26 ± 0.05 V from that of the stack with no layer, for an unknown cause. So the zero of these shifts is unsure by about that much, and those from the blank were mostly more negative than the measured ones.", "threshold_shift_of_all_cells_V": {"mean": -0.825, "standard_error": 0.069, "cells": 127, "mean_from_the_stack_with_no_layer": -0.556}, "r2SCAN": {"vacuum_step_hafnia_less_silica_eV": 0.325, "slab_gap_eV": 3.697, "highest_filled_state_shares": {"Si": 0.0, "O": 0.95, "Hf": 0.04, "La": 0.0, "Tl": 0.01}, "lowest_empty_state_shares": {"Si": 0.13, "O": 0.56, "Hf": 0.02, "La": 0.21, "Tl": 0.08}, "threshold_shift_V": -1.718, "largest_force_left_eV_per_angstrom": 0.085, "dopants": {"La": {"effective_coordination_number": 4.56, "oxygen_bond_angstrom": 2.339, "share_of_its_oxygens_on_Si": 0.27, "share_of_its_oxygens_on_Hf": 0.59}, "Tl": {"effective_coordination_number": 3.11, "oxygen_bond_angstrom": 2.53, "share_of_its_oxygens_on_Si": 0.43, "share_of_its_oxygens_on_Hf": 0.43}}, "Si_O_Si_bridges": 45, "oxygens_on_one_Si": 6, "O_O_bonds": 0}, "structure_from_the_learned_potentials": {"cell_angstrom": [10.5, 10.5, 29.0], "elements": "Si O O O O O O O O O Si Si O Si O O O O O Si O O Si Si Si O O Si O O O O O Si Si Si Si O O O Si O Si O O Si O Si O O O O O O O Si Si O O Si O Si Si O O Si O O O O O Si Hf Hf O Hf Hf O O O Hf O Hf O O O O O O O O O O O Hf Hf O O O O O O O O O O O Hf O O O Hf O Hf Hf O Hf O O Hf O Hf Hf O O Hf O O Hf O O Hf Hf O Hf O O O Hf O Hf O O Hf O O O La La O O La La La O O Tl Tl O O La O", "tags": "010010000000111110100001100110100011110101010110101010110010011000011110111212122212222222211122112221121221121212111212122211122111212111121221111111111111111111", "positions_angstrom": [[1.001, 0.464, 6.167], [0.598, 9.647, 10.186], [0.733, 9.462, 5.541], [10.414, 1.648, 5.826], [10.486, 9.66, 12.854], [9.079, 9.995, 8.505], [3.467, 5.588, 7.38], [7.79, 6.24, 5.179], [2.524, 7.428, 5.554], [0.857, 7.606, 7.492], [3.625, 1.691, 6.631], [9.263, 5.832, 5.762], [9.251, 2.224, 12.1], [4.068, 9.914, 11.791], [6.839, 1.558, 12.567], [7.454, 4.186, 12.38], [8.172, 6.083, 14.207], [1.061, 4.887, 7.729], [2.525, 9.329, 11.862], [0.24, 6.236, 8.122], [2.949, 3.075, 7.118], [9.174, 3.035, 7.859], [0.988, 7.881, 5.89], [7.953, 5.726, 12.673], [3.708, 2.043, 13.392], [4.939, 6.402, 5.231], [7.831, 2.153, 5.801], [0.04, 2.228, 11.111], [0.195, 6.244, 9.74], [4.55, 7.909, 7.311], [4.886, 2.36, 9.692], [6.599, 3.22, 7.859], [0.977, 0.293, 7.773], [2.572, 4.368, 7.992], [7.657, 2.665, 11.802], [10.488, 0.101, 9.027], [9.798, 5.098, 10.512], [7.349, 9.044, 10.403], [10.41, 6.859, 5.17], [5.032, 8.548, 11.904], [3.802, 6.824, 6.346], [7.546, 2.534, 10.168], [9.294, 2.764, 6.235], [8.496, 4.744, 9.599], [5.089, 1.95, 5.963], [6.295, 7.928, 10.984], [2.843, 4.051, 9.571], [7.906, 3.385, 8.836], [0.027, 5.133, 16.276], [3.947, 0.714, 7.864], [4.172, 0.485, 12.988], [9.305, 6.053, 7.386], [10.185, 1.537, 9.697], [6.349, 5.993, 7.341], [4.695, 2.766, 14.457], [4.09, 3.479, 10.567], [7.565, 9.588, 8.835], [6.233, 4.165, 5.404], [9.394, 5.814, 11.887], [6.339, 5.727, 5.735], [6.504, 0.295, 8.609], [5.002, 0.843, 9.105], [1.019, 10.067, 11.72], [2.498, 0.951, 5.719], [7.126, 8.416, 7.816], [6.422, 2.822, 6.272], [9.533, 4.225, 5.51], [6.964, 6.833, 11.942], [5.602, 7.272, 9.653], [4.723, 4.872, 11.027], [4.438, 10.415, 10.306], [5.906, 7.376, 8.046], [1.846, 2.654, 19.696], [0.18, 5.265, 18.381], [0.116, 1.478, 20.063], [8.857, 6.888, 23.402], [5.394, 7.954, 19.642], [1.853, 8.143, 21.817], [7.078, 1.523, 19.537], [1.856, 0.168, 22.012], [3.606, 9.555, 22.301], [5.355, 8.143, 21.819], [7.074, 5.247, 18.501], [0.109, 5.739, 23.825], [3.606, 2.932, 23.772], [8.856, 5.416, 22.016], [0.106, 8.178, 23.774], [5.354, 2.892, 21.816], [7.102, 2.931, 23.772], [7.105, 8.181, 23.777], [3.607, 0.492, 23.826], [3.624, 1.46, 19.995], [1.913, 6.456, 18.077], [7.116, 6.736, 19.905], [3.606, 4.303, 22.301], [0.106, 9.553, 22.304], [3.534, 4.034, 20.13], [8.708, 6.537, 17.929], [0.106, 2.93, 23.77], [7.105, 0.491, 23.83], [1.856, 2.893, 21.816], [7.123, 4.007, 20.182], [1.868, 9.26, 18.216], [3.606, 5.741, 23.828], [3.64, 6.79, 19.899], [8.855, 8.143, 21.819], [5.358, 0.167, 22.012], [3.537, 0.04, 18.539], [8.866, 4.012, 18.264], [5.355, 5.417, 22.013], [0.291, 3.82, 10.821], [7.105, 9.554, 22.306], [9.789, 1.526, 14.9], [1.857, 6.888, 23.399], [8.858, 2.566, 19.69], [5.378, 6.468, 18.085], [0.179, 0.06, 18.595], [8.855, 0.167, 22.017], [5.124, 9.276, 18.087], [5.356, 1.638, 23.4], [1.828, 3.951, 18.114], [8.856, 1.639, 23.401], [5.355, 6.888, 23.402], [7.104, 5.742, 23.826], [5.375, 3.917, 18.342], [5.369, 2.53, 19.757], [7.145, 9.232, 20.051], [0.106, 0.491, 23.826], [1.857, 1.64, 23.399], [0.156, 4.026, 20.111], [0.065, 6.776, 19.782], [1.872, 7.848, 19.675], [7.104, 4.304, 22.301], [4.872, 1.494, 17.687], [0.107, 4.304, 22.3], [9.232, 9.13, 17.994], [9.223, 1.384, 17.934], [3.539, 2.782, 11.928], [8.812, 7.944, 19.65], [1.858, 5.418, 22.009], [3.605, 5.281, 18.462], [3.602, 8.182, 23.771], [8.855, 2.892, 21.817], [5.434, 3.039, 16.34], [3.898, 4.664, 16.417], [1.839, 1.243, 18.131], [7.909, 9.182, 15.465], [8.363, 0.252, 13.792], [3.116, 6.319, 11.644], [2.279, 2.132, 14.165], [3.602, 9.299, 20.18], [2.043, 4.298, 15.25], [8.867, 3.26, 15.984], [9.214, 7.466, 15.87], [0.094, 9.288, 20.195], [2.563, 5.702, 13.488], [1.231, 0.216, 15.139], [5.45, 6.577, 15.486], [1.187, 1.228, 11.696], [7.003, 1.808, 15.952], [7.167, 0.017, 17.569], [6.849, 4.536, 16.413]]}, "structure_after_r2SCAN": {"cell_angstrom": [10.5, 10.5, 29.0], "elements": "Si O O O O O O O O O Si Si O Si O O O O O Si O O Si Si Si O O Si O O O O O Si Si Si Si O O O Si O Si O O Si O Si O O O O O O O Si Si O O Si O Si Si O O Si O O O O O Si Hf Hf O Hf Hf O O O Hf O Hf O O O O O O O O O O O Hf Hf O O O O O O O O O O O Hf O O O Hf O Hf Hf O Hf O O Hf O Hf Hf O O Hf O O Hf O O Hf Hf O Hf O O O Hf O Hf O O Hf O O O La La O O La La La O O Tl Tl O O La O", "tags": "010010000000111110100001100110100011110101010110101010110010011000011110111212122212222222211122112221121221121212111212122211122111212111121221111111111111111111", "positions_angstrom": [[1.001, 0.464, 6.167], [0.635, 9.568, 10.1], [0.733, 9.462, 5.541], [10.414, 1.648, 5.826], [10.497, 9.437, 12.725], [9.079, 9.995, 8.505], [3.467, 5.588, 7.38], [7.79, 6.24, 5.179], [2.524, 7.428, 5.554], [0.857, 7.606, 7.492], [3.625, 1.691, 6.631], [9.263, 5.832, 5.762], [9.263, 2.189, 12.092], [4.091, 9.805, 11.718], [6.852, 1.38, 12.403], [7.429, 4.074, 12.334], [8.187, 5.93, 14.151], [1.061, 4.887, 7.729], [2.553, 9.219, 11.763], [0.24, 6.236, 8.122], [2.949, 3.075, 7.118], [9.174, 3.035, 7.859], [0.988, 7.881, 5.89], [7.959, 5.597, 12.625], [3.76, 1.909, 13.273], [4.939, 6.402, 5.231], [7.831, 2.153, 5.801], [0.056, 2.154, 11.117], [0.205, 6.211, 9.738], [4.55, 7.909, 7.311], [4.903, 2.336, 9.658], [6.599, 3.22, 7.859], [0.977, 0.293, 7.773], [2.572, 4.368, 7.992], [7.659, 2.558, 11.756], [10.494, 0.071, 9.019], [9.838, 5.027, 10.498], [7.368, 8.993, 10.383], [10.41, 6.859, 5.17], [5.076, 8.469, 11.863], [3.802, 6.824, 6.346], [7.583, 2.482, 10.122], [9.294, 2.764, 6.235], [8.51, 4.73, 9.593], [5.089, 1.95, 5.963], [6.339, 7.853, 10.962], [2.864, 4.054, 9.554], [7.906, 3.385, 8.836], [0.19, 4.87, 16.012], [3.947, 0.714, 7.864], [4.211, 0.351, 12.916], [9.305, 6.053, 7.386], [10.188, 1.493, 9.694], [6.349, 5.993, 7.341], [4.826, 2.642, 14.216], [4.098, 3.435, 10.545], [7.565, 9.588, 8.835], [6.233, 4.165, 5.404], [9.42, 5.696, 11.884], [6.339, 5.727, 5.735], [6.504, 0.295, 8.609], [5.006, 0.82, 9.099], [1.033, 9.938, 11.649], [2.498, 0.951, 5.719], [7.126, 8.416, 7.816], [6.422, 2.822, 6.272], [9.533, 4.225, 5.51], [7.013, 6.734, 11.877], [5.614, 7.22, 9.637], [4.753, 4.795, 11.034], [4.45, 10.328, 10.243], [5.906, 7.376, 8.046], [2.05, 2.299, 19.396], [0.37, 4.932, 18.133], [0.328, 1.119, 19.781], [9.068, 6.506, 23.1], [5.601, 7.609, 19.354], [2.065, 7.76, 21.516], [7.272, 1.175, 19.256], [2.068, -0.214, 21.711], [3.817, 9.172, 22.0], [5.567, 7.76, 21.518], [7.281, 4.904, 18.244], [0.32, 5.356, 23.524], [3.817, 2.549, 23.471], [9.068, 5.034, 21.714], [0.318, 7.796, 23.473], [5.566, 2.51, 21.515], [7.313, 2.548, 23.47], [7.317, 7.799, 23.476], [3.819, 0.109, 23.524], [3.82, 1.087, 19.696], [2.117, 6.119, 17.788], [7.321, 6.375, 19.649], [3.818, 3.921, 22.0], [0.318, 9.171, 22.002], [3.737, 3.657, 19.836], [8.91, 6.207, 17.681], [0.318, 2.548, 23.469], [7.316, 0.109, 23.529], [2.068, 2.511, 21.515], [7.339, 3.638, 19.886], [2.072, 8.917, 17.916], [3.818, 5.358, 23.527], [3.846, 6.437, 19.621], [9.067, 7.76, 21.518], [5.569, -0.215, 21.71], [3.739, -0.315, 18.235], [9.076, 3.681, 17.985], [5.566, 5.035, 21.711], [0.322, 3.744, 10.786], [7.317, 9.171, 22.004], [9.929, 1.218, 14.688], [2.069, 6.506, 23.098], [9.058, 2.209, 19.4], [5.596, 6.137, 17.821], [0.38, -0.276, 18.316], [9.066, -0.216, 21.715], [5.318, 8.925, 17.787], [5.568, 1.256, 23.098], [2.027, 3.625, 17.817], [9.067, 1.257, 23.1], [5.567, 6.506, 23.1], [7.316, 5.36, 23.524], [5.573, 3.584, 18.08], [5.558, 2.166, 19.47], [7.355, 8.877, 19.731], [0.318, 0.109, 23.525], [2.069, 1.258, 23.098], [0.364, 3.662, 19.814], [0.274, 6.426, 19.508], [2.08, 7.504, 19.379], [7.316, 3.922, 22.0], [5.072, 1.163, 17.391], [0.318, 3.922, 21.999], [9.451, 8.784, 17.696], [9.417, 1.043, 17.666], [3.502, 2.644, 11.822], [9.012, 7.593, 19.371], [2.07, 5.036, 21.708], [3.814, 4.941, 18.211], [3.814, 7.8, 23.47], [9.067, 2.51, 21.516], [5.624, 2.747, 16.083], [4.13, 4.409, 16.185], [2.033, 0.906, 17.825], [8.032, 8.923, 15.256], [8.368, 0.029, 13.671], [3.136, 6.318, 11.545], [2.371, 1.965, 14.098], [3.808, 8.938, 19.87], [2.219, 4.156, 15.092], [9.043, 3.004, 15.71], [9.448, 7.245, 15.683], [0.302, 8.927, 19.891], [2.527, 5.692, 13.343], [1.363, -0.027, 14.964], [5.595, 6.394, 15.306], [1.171, 1.105, 11.682], [7.173, 1.498, 15.614], [7.341, -0.306, 17.306], [7.037, 4.21, 16.163]]}, "run_times": ["melt and quench of 2 cells with the learned potential PET-MAD, 64 runs (162 atoms): 4,202 to 8,250 s each on 4 vCPUs (AMD EPYC).", "r²SCAN relaxation, 127 runs (162 atoms): 141 to 1,299 s each on 16 vCPUs (AMD EPYC, Intel Xeon).", "HSE06 single point, 4 runs (162 atoms): 503 to 770 s each on 16 vCPUs (AMD EPYC, Intel Xeon)."]}